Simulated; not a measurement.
{"formula": "Al5O7(OH)", "space_group": "P6_3mc", "property": "effective masses", "method": {"name": "r²SCAN without spin–orbit coupling or phonons, as the bare bands' conductivity masses, averaged over each edge's carriers at 300 K", "program": "The DFT code and BoltzTraP2 26.3.1", "known_error": "We have no test on bands as narrow as its holes', whose masses depend strongly on the functional, and whose real carriers often hop as small polarons, while in our tests the electrons' masses of 12 semiconductors were 8% off HSE06's."}, "notes": ["A carrier's mass is the harmonic mean over directions.", "The distance to the next band is the least at one k-point, among the states within 0.1 eV of the edge.", "The remaining notes are on the crystal's structure and ground state.", "The gap in r²SCAN is typically 20 to 30% too narrow, by our tests."], "caution": "The crystal's structure or ground state is in some doubt; see the notes after the results.", "structure": {"cell": {"a": 5.577, "c": 8.763}, "sites": [["Al", "2b", "1/3", "2/3", 0], ["Al", "2b", "1/3", "2/3", 0.3893], ["Al", "6c", 0.1657, 0.8343, 0.6823], ["O", "2a", 0, 0, 0.0632], ["O", "2b", "1/3", "2/3", 0.7932], ["O", "6c", 0.1659, 0.8341, 0.2852], ["O", "6c", 0.4856, 0.5144, 0.5469], ["H", "2a", 0, 0, 0.4516]], "relaxed_in": "r²SCAN", "starting_structure": "a calculated one from the Materials Project"}, "values": {"electron_mass_mₑ": 0.41, "electron_masses_by_direction_mₑ": {"in the ab plane": 0.4, "along c": 0.42}, "electron_density_of_states_mass_mₑ": 0.4, "effective_density_of_conduction_states_at_300_K_per_cm3": 6.4e+18, "conduction_bottom_at": "Γ", "distance_to_the_next_conduction_band_eV": 1.63, "hole_mass_mₑ": 3.2, "hole_masses_by_direction_mₑ": {"in the ab plane": 4.2, "along c": 2.2}, "hole_density_of_states_mass_mₑ": 5.2, "effective_density_of_valence_states_at_300_K_per_cm3": 2.9e+20, "valence_top_at": "Γ", "distance_to_the_next_valence_band_eV": 0.0}, "ground_state": {"method": "r²SCAN", "program": "dft", "energy_above_hull_meV_per_atom": 6, "magnetic_order": "none"}, "notes_on_the_results": {"notes": ["Two bands meet at the valence top, to within 5 meV.", "The remaining notes are on the crystal's structure and ground state.", "Learned potentials relaxed some other structures of this formula and put them higher, and DFT didn't calculate them, so one may still be lower."]}, "run_times": {"this_property": ["r²SCAN single point with band energies, 5 runs (28 atoms, 48 k-points): from 8 s (bands at 30 k-points) to 44 s (bands at 320 k-points) on 16 vCPUs (Intel Xeon), summing to 1.9 min.", "BoltzTraP2, band interpolation and Boltzmann transport (28 atoms, 6 bands, 198 irreducible k-points): 4 s on 4 vCPUs (AMD EPYC).", "Together these used 30 vCPU-minutes."]}}